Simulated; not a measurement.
{"formula": "CaPt2Sn2", "space_group": "P2_1/m", "property": "relaxed structure and formation energy", "method": {"name": "r²SCAN", "program": "our DFT code", "known_error": "On alloys and other crystals with few anions or none in our tests, it missed measured formation enthalpies by 0.05 eV per atom and volumes by 1.5% on average. Its competing phases and elements may have used any of our builds. Put on one zero, their energies agreed within 0.13 meV per atom in nine of ten, but about one magnetic run in fifty ended in another state."}, "notes": ["A learned potential took the relaxation's first steps, and DFT finished it. No distortion of lower symmetry was looked for, except any that an order of spins or orbitals brings, so the crystal may be unstable against one.", "The values with spin–orbit coupling rest on a further run, with no atom moved. All the others leave it out. In our tests on six compounds, our DFT code and VASP differed by 0.01 eV per atom on average in the coupling's effect on the formation energy.", "The hull is built from a list of measured and predicted phases of these elements, in the same method. Most of those were relaxed by a learned potential and then loosely by DFT, which in a few left the potential's cell as it was.", "In our tests the cohesive energies of 22 transition metals missed by 0.4 eV per atom on average, and a compound carries its elements' errors in proportion.", "The states at the Fermi level are averaged over about 0.1 eV.", "A label such as Pt1 counts that element's sites, in the structure's order.", "The formation energy is relative to fcc Ca, fcc Pt and grey Sn.", "Our list of phases has no other structure of this formula, so none was compared.", "r²SCAN puts grey tin, the reference for Sn, about 0.1 eV per atom too far below white tin, the metal (against the real difference in Mehl et al., arXiv:2010.07168). So a metal's formation energy can be about 0.1 eV too high for each Sn atom, as our fit to measured intermetallics also finds, with a wide scatter. That changes its energy above the hull only where elemental Sn is a competing phase."], "structure": {"cell": {"a": 4.775, "b": 4.596, "c": 10.277, "beta": 94.92}, "sites": [["Ca", "2e", 0.2404, 0.25, 0.2435], ["Pt", "2e", 0.2827, 0.25, 0.6292], ["Pt", "2e", 0.8281, 0.25, 0.0047], ["Sn", "2e", 0.3095, 0.25, 0.885], ["Sn", "2e", 0.7589, 0.25, 0.505]], "relaxed_in": "r²SCAN", "before_relaxation": {"source": "a calculated one, made by putting other elements into a structure from the Materials Project or the Crystallography Open Database and relaxing it with the learned potential PET-OMat", "space_group": "P2_1/m", "cell": {"a": 4.915, "b": 4.652, "c": 10.202, "beta": 96.93}, "sites": [["Ca", "2e", 0.2458, 0.25, 0.2439], ["Pt", "2e", 0.2914, 0.25, 0.629], ["Pt", "2e", 0.8328, 0.25, 0.0019], ["Sn", "2e", 0.3086, 0.25, 0.8879], ["Sn", "2e", 0.7612, 0.25, 0.5088]]}}, "values": {"formation_energy_eV_per_atom": -0.807, "energy_above_hull_meV_per_atom": 35, "cohesive_energy_eV_per_atom": 4.8, "band_gap_eV": 0.0, "states_at_fermi_level_per_eV_per_atom": 0.39, "unenhanced_sommerfeld_coefficient_mJ_per_K2_per_mol_of_atoms": 0.92, "density_g_per_cm3": 9.87, "volume_Å3_per_atom": 22.47, "magnetic_order": "none", "formation_energy_with_spin_orbit_eV_per_atom": -0.78, "band_gap_with_spin_orbit_eV": 0.0, "states_at_fermi_level_with_spin_orbit_per_eV_per_atom": 0.4, "dimensions_of_bonding": 3, "is_polar": false, "nearest_neighbours_Å": {"Pt–Sn": 2.62, "Ca–Pt": 3.01}, "neighbours": {"Ca": "7 Pt (1 at 3.01 and 6 at 3.42 to 3.71 Å) and 9 Sn at 3.46 to 3.73 Å", "Pt1": "5 Sn at 2.62 to 2.71 Å and 4 Ca (2 at 3.42 and 2 at 3.71 Å)", "Pt2": "4 Sn (3 at 2.67 and 1 at 2.70 Å), 2 Pt at 2.83 Å and 3 Ca (1 at 3.01 and 2 at 3.43 Å)", "Sn1": "5 Pt (1 at 2.62, 3 at 2.67 and 1 at 2.70 Å), 5 Ca (2 at 3.48, 2 at 3.65 and 1 at 3.73 Å) and 2 Sn at 3.67 Å", "Sn2": "4 Pt (2 at 2.68, 1 at 2.70 and 1 at 2.71 Å), 4 Sn (2 at 3.26 and 2 at 3.37 Å) and 4 Ca (2 at 3.46, 1 at 3.49 and 1 at 3.68 Å)"}, "lowest_mixture_of_other_formulas": [{"formula": "CaPtSn", "space_group": "Pnma", "share_of_atoms": 0.6, "formation_energy_eV_per_atom": -1.0, "structure_is_from": "the Materials Project"}, {"formula": "PtSn", "space_group": "P6_3/mmc", "share_of_atoms": 0.4, "formation_energy_eV_per_atom": -0.607, "structure_is_from": "the Materials Project"}], "energy_above_that_mixture_meV_per_atom": 35}, "notes_on_the_results": {"notes": ["No lower state came from starting with parallel spins."]}, "run_times": {"relaxation_and_ground_state": ["The learned potential PET-MAD, first guess at the structure, which DFT may not use (10 atoms): 17 s on 4 vCPUs (AMD EPYC).", "Our DFT code, r²SCAN single point, 2 runs (10 atoms): 16 s (144 k-points, light settings) and 42 s (50 k-points, spin-polarised) on 4 vCPUs (Intel Xeon).", "Our DFT code, r²SCAN single point, 3 runs (10 atoms): from 10 s (144 k-points, spin-polarised, light settings) to 11 s (432 k-points) on 16 vCPUs, summing to 32 s.", "Our DFT code, r²SCAN relaxation, 2 runs (10 atoms): 11 s (168 k-points, 6 steps) and 19 s (432 k-points, 5 steps) on 16 vCPUs (AMD EPYC).", "Our DFT code, r²SCAN single point with band energies (10 atoms, 192 k-points, bands at 312 k-points): 18 s on 16 vCPUs (AMD EPYC).", "Our DFT code, r²SCAN single point with density of states (10 atoms, 96 k-points, 768-point k-mesh for the density of states): 11 s on 16 vCPUs (AMD EPYC).", "Our DFT code, r²SCAN+SOC single point with density of states (10 atoms, 96 k-points, 768-point k-mesh for the density of states): 42 s on 16 vCPUs (AMD EPYC).", "Together these used 40 vCPU-minutes."]}}